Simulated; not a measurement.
{"formula": "La5CuBi3", "space_group": "P6_3/mcm", "property": "barrier to an atom's migration", "of": {"atom": "La", "mechanism": "vacancy", "path": "the easiest that leads in all three directions"}, "method": {"name": "r²SCAN+rVV10 in a supercell, on paths from nudged elastic bands in the learned potential PET-OMat", "program": "The DFT code, with UPET 0.3.1 and ASE 3.30 for the paths", "known_error": ""}, "notes": ["The barrier is the least energy, above the lowest form of one isolated vacancy, at which the hops that were found join into one network in three directions. The energy to make the vacancy, its binding to other defects, and zero-point motion are left out.", "The supercell has 54 atoms and repeats every 11.9 Å, with the crystal's lattice held. The vacancy is neutral, since the crystal is a metal.", "The potential's own figures and the size corrections come from structures that the learned potential PET-OMat relaxed and DFT didn't. The potential was trained on PBE.", "Only hops between La's own sites were tried, though in an alloy a path through another element's may be lower.", "Each energy has its own size correction, for the strain between the defect and its periodic copies, which the potential finds in a cell of 324 atoms.", "For such a defect a potential can be much farther from DFT than for a simple ion in a salt. PET-OMat takes no spins as input, and learned mostly from parallel ones.", "An element's sites are numbered in the order in which the structure lists them.", "The search follows a limited number of forms and hops, and can miss a lower path.", "Fixed settings of the search for hops, unless a run says otherwise: BFGS relaxes the defect's forms to 0.015 eV/Å or for 150 steps, whichever comes first. Each hop is first relaxed halfway along, in up to 5 of the roomiest ways past the atoms in between. Only hops that may bear on a barrier, and a few more, get a band, by one of those ways. Another way gets one only if its middle lies below that band's top, so a lower way can be missed. A band starts with 5 to 9 images between its ends, and has springs of 1 eV/Å² and the improved tangent. FIRE moves it to 0.3 eV/Å or for 25 steps, and then, with its top image climbing and looser limits for the others, to 0.04 eV/Å or for 80 steps. A band that passes a resting place is split there. A top image that hasn't settled is then moved on its own, by BFGS. A hop is given up if its ends relax to other places, if over 0.12 eV/Å is left on its top image, or if an atom jumps over 2.2 Å between images. In a larger cell BFGS relaxes each form and saddle to 0.01 eV/Å or for 110 steps, with a saddle kept from moving along its unstable mode, or along its band if none is found. It counts as lost there if its fastest atom's distance to one of its 4 nearest neighbours changes by over 0.3 Å. Any band still running 120 minutes into the search is stopped, and so is any relaxation at 180 minutes.", "Fixed settings of the denser bands in PET-OMat: up to 12 hops that still have no saddle, and may decide the easiest path or the barrier that was asked for, get such bands from two starts, and keep the lower. Those have 7 to 35 images between their ends, whatever number the run has set, and springs of 5 eV/Å². FIRE moves them whole for up to 250 steps, and only then do their top images climb, by BFGS. They are given up 220 minutes into the search, and in this potential the search's other two limits on time are 180 minutes longer than usual.", "Fixed settings of DFT's correction of a hop: it takes up to 10 quasi-Newton steps, which start from the potential's force constants and move no atom over 0.2 Å. They end once the next is predicted to change the energy by under 0.02 eV, or 0.06 after the last that is allowed, and that change is added. A saddle whose first forces reach 0.15 eV/Å (rms) is also tested by a step off it, if any step is left.", "The values leave out spin–orbit coupling."], "caution": "The crystal's structure or ground state is in some doubt; see the notes after the results.", "values": {"barrier_in_all_three_directions_eV": 1.64, "hops_calculated_in_DFT": [{"between": "La1 and La2", "length_Å": 4.07, "saddle_above_the_lowest_form_eV": 1.64}], "neighbours_of_the_moving_atom": {"at_the_limiting_saddle": "3 Bi at 3.08 to 3.20 Å, 2 La at 3.36 to 3.52 Å and 1 Cu at 3.41 Å", "nearest_other_atom_there": "Cu at 4.13 Å", "nearest_Bi_there_had_they_not_moved": "2.72 to 3.01 Å", "nearest_Bi_when_it_is_on_its_lattice_site": "5 at 3.32 to 3.60 Å"}, "size_correction_in_the_barrier_eV": -0.13, "by_the_learned_potential_alone": {"barrier_in_all_three_directions_eV": 1.39, "energies_along_the_limiting_hop_without_size_correction_eV": [0.02, 0.07, 0.18, 0.55, 1.14, 1.52, 1.21, 0.56, 0.33], "limiting_hop_bows_by_Å": 0.2}}, "structure": {"cell": {"a": 9.789, "c": 6.744}, "sites": [["La", "4d", "1/3", "2/3", 0], ["La", "6g", 0.2552, 0, 0.25], ["Cu", "2b", 0, 0, 0], ["Bi", "6g", 0.6157, 0, 0.25]], "relaxed_in": "r²SCAN+rVV10", "starting_structure": "a calculated one from the Materials Project"}, "ground_state": {"method": "r²SCAN+rVV10", "program": "dft", "energy_above_hull_meV_per_atom": 29, "magnetic_order": "ferromagnetic"}, "notes_on_the_results": {"notes": ["As the potential relaxes it, without DFT, the vacancy is lowest at La1. It is 0.35 eV higher at La2.", "The supercell's net moment is 17.7 μB with the vacancy at rest, and 6.8 at the saddle, where the moving La has 0.1. Each was started from one pattern of spins, and other states of the spins or orbitals, which weren't searched, could shift the barrier.", "On the potential's vacancy and saddle, r²SCAN+rVV10 found forces of 0.09 eV/Å (rms). Relaxing them in r²SCAN+rVV10 moved atoms by up to 0.11 Å. That took 1 step for the vacancy and 1 step for the saddle.", "Of 6 candidate hops, the potential has a finished band for 4. With no correction for the cell's size, it has the limiting hop's top at 1.52 eV. The lowest hops that this calculation left to the potential are one from La1 to La1, of 3.37 Å along c, with its top at 0.95 eV; one from La2 to La2, of 4.33 Å along ⟨1 −1 0⟩, at 1.90 eV; one from La2 to La2, of 4.20 Å along ⟨102⟩, at 1.94 eV. Those with no finished band include one from La1 to La1, of 5.65 Å along ⟨1 −1 0⟩, whose roughly relaxed middle lies at 2.81 eV.", "The easiest path, which crosses the crystal along c, takes 0.85 eV, by a calculation that rests partly on structures which only the potential relaxed.", "In the supercell the potential has 0.95 eV for the saddle that limits its own easiest path, and on the same structures, with no atom moved, a second potential, MACE-MPA-0, has 0.86 eV.", "The remaining notes are on the crystal's structure and ground state.", "DFT often gives a metal weak moments that the real one lacks, so this one's may not be real."]}, "run_times": {"this_property": ["The learned potential PET-OMat, relaxations and nudged elastic bands for a vacancy's hops, then single points of the smaller cell in MACE-MPA-0 (53 atoms, at least 4 paths, minima and saddles relaxed again with 323 atoms): 4.7 min on 16 vCPUs (AMD EPYC).", "The learned potential PET-OMat, finite-difference Hessian to precondition DFT's steps, 2 runs (53 atoms): 20 to 23 s each on 4 vCPUs.", "r²SCAN+rVV10 single point, 4 runs (53 atoms, 32 k-points, spin-polarised): 6.5 to 15 min each on 16 vCPUs (AMD EPYC), summing to 46 min.", "Together these used 14 vCPU-hours."]}}